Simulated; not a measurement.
{"formula": "KFeGaF6", "space_group": "C2/c", "property": "Bader charges", "method": {"name": "r²SCAN+U (U = 2.5 eV on Fe), with Bader's analysis of the density", "program": "our DFT code", "known_error": "In our tests on over 100 crystals, our DFT code's and VASP's mean charges of an element differed by 0.01 e in the median, and by about 0.3 e at most, in perchlorates, where our DFT code's match a calculation with all the electrons."}, "notes": ["A Bader charge is not an oxidation state: in a salt it's usually smaller, and in an alloy it also counts how the atoms share the space.", "Our own script averages the atoms' charges, and gives any maximum of the density on a bond between two like atoms of a non-metal or metalloid to those atoms.", "The remaining notes are on the crystal's structure and ground state.", "The crystal's structure is within 0.1 Å of space group P-31c.", "In our tests on five chlorides and bromides, the gap in r²SCAN with a U was up to 1.5 eV too narrow. We have tested no fluoride, whose gap may be several eV too narrow.", "r²SCAN+U can choose the wrong magnetic order, or give one to a crystal that really has none.", "With a U, an order of the d orbitals can distort a crystal far more than it really does."], "caution": "The crystal's structure or ground state is in some doubt; see the notes after the results.", "structure": {"cell": {"a": 5.339, "b": 9.292, "c": 11.212, "beta": 90.04}, "sites": [["K", "4a", 0, 0, 0], ["Fe", "4e", 0, 0.3336, 0.25], ["Ga", "4e", 0, 0.667, 0.25], ["F", "8f", 0.1225, 0.4882, 0.8445], ["F", "8f", 0.1656, 0.1962, 0.8466], ["F", "8f", 0.2025, 0.1802, 0.343]], "relaxed_in": "r²SCAN+U (U = 2.5 eV on Fe)", "starting_structure": "a calculated one from the Alexandria database"}, "values": {"mean_charges_e": {"K": 0.92, "Fe": 1.6, "Ga": 2.19, "F": -0.78}, "mean_basin_volumes_Å3": {"K": 20.6, "Fe": 10.1, "Ga": 6.5, "F": 15.9}}, "ground_state": {"method": "r²SCAN+U", "program": "our DFT code", "energy_above_hull_meV_per_atom": 14, "magnetic_order": "ferromagnetic", "kind_of_order_is_decided_in_this_method": false}, "notes_on_the_results": {"notes": ["The basins leave out 4% of the cell, where the density is under 0.001 electrons per bohr³.", "The remaining notes are on the crystal's structure and ground state.", "The crystal's relaxation began in space group P-31c with 18 atoms in the primitive cell, and didn't keep that symmetry.", "The magnetic order is undecided, since the lowest states are too close to rank with confidence.", "The gap depends on the order: in r²SCAN+U and on the same k-points, another state, with opposed spins and no net moment, has a gap that is 0.07 eV wider."]}, "run_times": {"this_property": ["Our DFT code, r²SCAN+U single point with Bader charges (18 atoms, 147 k-points, spin-polarised): 59 s on 16 vCPUs (Intel Xeon)."]}}